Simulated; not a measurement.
{"formula": "ZnNiFeO(PO4)2", "space_group": "Pnma", "property": "band gap", "method": {"name": "HSE06, without phonons or spin–orbit coupling", "program": "dft", "known_error": "In our tests on 44 magnetic insulators of 3d metals, HSE06 missed the measured gap, mostly an edge of absorption, by 0.7 eV on average, and was usually too wide."}, "notes": ["Whether the gap is direct is judged in the zone of the magnetic cell, which is twice as large as the crystal's primitive cell and folds its bands.", "HSE06 can hold up moments and open a false gap in a compound that is really a metal, as many with one d electron or a mixed valence are.", "The remaining notes are on the crystal's structure and ground state.", "r²SCAN+U can choose the wrong magnetic order, or give one to a crystal that really has none."], "values": {"band_gap_eV": 1.06, "gap_type": "direct", "least_direct_gap_eV": 1.06, "sizes_of_the_largest_moments_within_atomic_spheres_μB": {"Fe": 3.87, "Ni": 1.3, "O": 0.12}}, "structure": {"cell": {"a": 13.978, "b": 6.153, "c": 7.258}, "sites": [["Zn", "4c", 0.2147, 0.25, 0.0707], ["Ni", "4a", 0, 0, 0], ["Fe", "4c", 0.118, 0.25, 0.6434], ["P", "4c", 0.3062, 0.25, 0.6226], ["P", "4c", 0.4273, 0.25, 0.1431], ["O", "4c", 0.0024, 0.25, 0.5045], ["O", "4c", 0.0516, 0.25, 0.8687], ["O", "4c", 0.2309, 0.25, 0.4676], ["O", "4c", 0.2462, 0.25, 0.8024], ["O", "4c", 0.475, 0.25, 0.3343], ["O", "8d", 0.1351, 0.536, 0.1135], ["O", "8d", 0.1428, 0.5596, 0.6296]], "relaxed_in": "r²SCAN+U (U = 2.4 eV on Ni and 2.5 eV on Fe)", "starting_structure": "a calculated one from the Materials Project"}, "ground_state": {"method": "r²SCAN+U", "program": "dft", "energy_above_hull_meV_per_atom": 91, "band_gap_eV": 0.45, "magnetic_order": "antiferromagnetic"}, "run_times": {"this_property": ["HSE06 single point with band energies (112 atoms, 4 k-points, bands at 1 k-point, spin-polarised): 6.8 min on 32 vCPUs (Intel Xeon)."]}}